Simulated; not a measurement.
{"formula": "SrMgIn11", "space_group": "C2/m", "property": "orbital make-up of the electronic states", "method": {"name": "r²SCAN, with Löwdin's projections of the states", "program": "our DFT code", "known_error": "In our tests on 61 crystals, our DFT code and VASP agreed within 0.05 eV on a centre and 1 point on a share nine times in ten, but another choice of orbitals often changes a share by 10 to 60% of itself, and typically moves a centre by 0.1 eV, or by 0.3 for an early metal's d and 0.7 for a metal's p."}, "notes": ["Our DFT code projects the states on free atoms' orbitals, made orthogonal by Löwdin's method, and our own script averages over energy, so counts and shares are approximate.", "A shell's centre is the mean energy of the middle 80% of its filled states, over all its element's atoms, and its marks are the means around their 10% and 90% points. Its count includes its share of the bonds, so a formally empty shell has one too.", "Energies are from the Fermi level, and states are counted down to −17 eV. A shell may have gaps between its marks, so its centre is a mean and needn't be a level. Weight in a distant band can pull a mark far out, and the centre too.", "Densities of states are of both spins, and are converged to about 5%, except beside narrow peaks and in dips. Those at the Fermi level are averaged over about 0.1 eV, so beside a steep edge they take in its tail.", "The rest of the states lies in shells that aren't named, such as most elements' outer s, or in no orbital, as between the atoms. Most metals' empty p shells aren't projected on, so their neighbours' counts and shares take in part of that weight.", "The empty d shell of Sr is projected on for the shares, and not for the counts.", "The d shell of Sr is wide enough to take in part of the neighbours' states, so its weight at the Fermi level can be too high.", "These states are calculated without spin–orbit coupling, which would split In 5p."], "values": {"filled_shells": {"In 5s": {"electrons_per_atom": 1.3, "centre_eV": -4.87, "lower_mark_eV": -8.5, "upper_mark_eV": -1.1}, "In 5p": {"electrons_per_atom": 2.0, "centre_eV": -3.34, "lower_mark_eV": -7.6, "upper_mark_eV": -0.6}}, "states_at_the_fermi_level_per_eV_per_atom": 0.4, "mean_states_per_eV_per_atom_in_ranges_from_the_fermi_level": {"−1.5 to 0 eV": 0.42, "−0.3 to 0 eV": 0.4, "0 to 0.3 eV": 0.42, "0 to 1.5 eV": 0.46}, "shares_at_the_fermi_level_percent": {"In 5p": 62, "In 5s": 25, "Sr 4d": 6, "the rest": 6}, "states_at_the_fermi_level_per_eV_per_atom_of_its_element": {"Sr 4d": 0.32, "In 5s": 0.12, "In 5p": 0.29}}, "structure": {"cell": {"a": 5.997, "b": 14.085, "c": 8.819, "beta": 108.06}, "sites": [["Sr", "2a", 0, 0, 0], ["Mg", "2d", 0, 0.5, 0.5], ["In", "2c", 0, 0, 0.5], ["In", "4e", 0.25, 0.25, 0], ["In", "8j", 0.114, 0.3917, 0.2235], ["In", "8j", 0.1961, 0.1779, 0.3585]], "relaxed_in": "r²SCAN", "starting_structure": "a calculated one from the Alexandria database"}, "ground_state": {"method": "r²SCAN", "program": "our DFT code", "energy_above_hull_meV_per_atom": 57, "magnetic_order": "none"}, "notes_on_the_results": {"notes": ["Within 1.5 eV of the Fermi level the density of states, per eV and atom and averaged over about 0.1 eV, is highest (0.50) at +0.95 eV. Within 1.5 eV of the Fermi level it is lowest (0.39) at −0.20 eV."]}, "run_times": {"this_property": ["Our DFT code, r²SCAN single point with density of states, 2 runs (13 atoms, 245 k-points, 1,352-point k-mesh for the density of states): 73 to 90 s each on 16 vCPUs (AMD EPYC).", "Of these, the runs added for the analysis of the shells (methods run: r²SCAN) used 19 vCPU-minutes.", "Of these, the runs added for the analysis of the Fermi level (methods run: r²SCAN) used 24 vCPU-minutes.", "A calculation may also rest on runs that weren't added for it."]}}